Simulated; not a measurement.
{"formula": "HfTi2In", "space_group": "P4/mmm", "property": "magnetic ground state among collinear orders", "method": {"name": "r²SCAN", "program": "dft", "known_error": "On metals with no moment on V to Ni or in an f shell in our tests, it told rightly whether a magnet has a net moment or is an antiferromagnet in 4 of 7, gave moments to 7 of 18 that have no magnetic order, and made weak magnets' moments several times too large. Its competing phases and elements may have used any of our builds. Put on one zero, their energies agreed within 0.13 meV per atom in nine of ten, but about one magnetic run in fifty ended in another state."}, "notes": ["The moments are spins alone, and a site's is that within a sphere whose radius is about 0.4 of its atom's shortest bond.", "The values with spin–orbit coupling rest on a further run, with no atom moved and the spins started along c. All the others leave it out.", "r²SCAN can give a metal moments that are too large, or that the real one lacks, and can choose the wrong order."], "caution": "Some of these results are doubtful; see the notes after them.", "structure": {"cell": {"a": 4.323, "c": 4.154}, "sites": [["Hf", "1a", 0, 0, 0], ["Ti", "2e", 0, 0.5, 0.5], ["In", "1c", 0.5, 0.5, 0]], "relaxed_in": "r²SCAN", "starting_structure": "a calculated one from the Alexandria database"}, "values": {"magnetic_order": "antiferromagnetic", "kind_of_order_is_decided_in_this_method": true, "net_moment_μB_per_formula_unit": 0.0, "site_moments_μB": {"Ti": [0.87, -0.87]}, "with_spin_orbit": {"sizes_of_spin_moments_μB": {"Ti": 0.87}}, "without_it_on_the_same_k_points": {"sizes_of_spin_moments_μB": {"Ti": 0.87}}, "list_of_orders": [{"order": "the ground state's order (spins opposed in all of the Ti–Ti pairs at 3.02 Å and all at 4.21 Å)", "energy_meV_per_magnetic_atom": -49}, {"order": "spins opposed in none of the Ti–Ti pairs at 3.02 Å and all at 4.21 Å", "energy_meV_per_magnetic_atom": -25}, {"order": "spins opposed in half of the Ti–Ti pairs at 3.02 Å and none at 4.21 Å", "energy_meV_per_magnetic_atom": -19.0}, {"order": "spins opposed in all of the Ti–Ti pairs at 3.02 Å and none at 4.21 Å (0.6 μB on Ti)", "energy_meV_per_magnetic_atom": -5.7}, {"order": "no moments", "energy_meV_per_magnetic_atom": 0}]}, "ground_state": {"method": "r²SCAN", "program": "dft", "energy_above_hull_meV_per_atom": 14}, "notes_on_the_results": {"notes": ["By their coarse meshes of k-points, the list's energies can be several meV off.", "Spins are opposed in all of the Ti–Ti pairs at 3.06 Å and in all at 4.15 Å.", "This is the lowest state found from nine collinear starts. The list's distances and energies, per Ti, are from rougher runs with fewer k-points, on the structure relaxed from parallel spins. With the two compared states relaxed and with the full k-points, this state lies 54 meV per Ti below the state without moments. The list leaves out further states, from −5.0 up."]}}